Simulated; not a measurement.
{"formula": "TiRh6Ga", "space_group": "P4/mmm", "property": "electric field gradients and quadrupole couplings", "method": {"name": "r²SCAN", "program": "dft", "known_error": "In our tests on 74 crystals, 83 quadrupole couplings of various elements lay typically 10% from the measured ones, and within 25% four times in five, though small ones can be far off."}, "notes": ["The gradients are for atoms at rest. Vzz is the tensor's principal value of largest size. A coupling is the size of eQVzz/h, for the isotope's tabulated quadrupole moment Q (Stone, IAEA, INDC(NDS)-0833, 2021). A site's number counts its element's sites in the structure's order."], "caution": "Some of these results are doubtful; see the notes after them.", "structure": {"cell": {"a": 5.396, "c": 3.808}, "sites": [["Ti", "1a", 0, 0, 0], ["Rh", "2f", 0, 0.5, 0], ["Rh", "4k", 0.2512, 0.2512, 0.5], ["Ga", "1c", 0.5, 0.5, 0]], "relaxed_in": "r²SCAN", "starting_structure": "a calculated one from the Alexandria database"}, "values": {"sites": {"Ti": {"Vzz_1e21_V_per_m2": -1.4, "asymmetry": 0.0, "isotope": "49Ti", "quadrupole_coupling_size_MHz": 8.35, "highest_NQR_line_MHz": 1.79}, "Rh1": {"Vzz_1e21_V_per_m2": 5.97, "asymmetry": 0.35}, "Rh2": {"Vzz_1e21_V_per_m2": -3.32, "asymmetry": 0.11}, "Ga": {"Vzz_1e21_V_per_m2": 0.62, "asymmetry": 0.0, "Vzz_axis": "along c", "isotope": "69Ga", "quadrupole_coupling_size_MHz": 2.58, "highest_NQR_line_MHz": 1.29}}}, "ground_state": {"method": "r²SCAN", "program": "dft", "energy_above_hull_meV_per_atom": 21, "magnetic_order": "none"}, "notes_on_the_results": {"notes": ["By Löwdin's projections, Ga's p orbital along the axis of Vzz holds 0.75 electrons, and the two across it 0.80 each on average. These counts move charge from anions to cations, so they compare only between sites with like neighbours, and to about 0.03 electron. In our tests an imbalance of under 0.2 electron followed the gradient poorly.", "At Ti, Rh1 and Rh2, a coarser mesh of k-points may change the gradient by up to a quarter, or by 0.04 × 10²¹ V/m² where it is small."]}, "run_times": {"this_property": ["r²SCAN single point with electric field gradients (8 atoms, 3,564 k-points): 17 s on 16 vCPUs (AMD EPYC).", "r²SCAN single point with electric field gradients (8 atoms, 1,584 k-points): 30 s on 4 vCPUs (AMD EPYC).", "r²SCAN single point (8 atoms, 784 k-points): 22 s on 4 vCPUs (AMD EPYC).", "Together these used 8.0 vCPU-minutes."]}}